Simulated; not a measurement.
{"series": "A free film of ZrO2 with faces that come from the fluorite cube's {111}, 5 layers of cations thick, with its lattice free, bare", "what_changes": "the phase and its face", "about": "These values are gathered from the members' own records, and the series may have further members that aren't given here. A pair of members is compared in the methods that have both. The methods disagree on it if two put it in opposite orders, each by more than any stated margin, and it's otherwise too close to tell if one is within that margin. Signs are counted likewise. A percentage is null where the mean size is within the margin. Agreement between methods doesn't show that they're right.", "quantities": [{"quantity": "the mean surface energy of its two faces, in J/m²", "methods_and_checks": ["Single points, in VASP unless another code is named, on r²SCAN+rVV10 structures that the learned potential PET-MAD searched, at 0 K with static nuclei. One-shot HSE06 is HSE06's energy and levels on r²SCAN+rVV10's orbitals, without self-consistency. r²SCAN+rVV10's bare surface energies, as means over Wulff shapes, against 17 measured on oxides, nearly all by calorimetry on powders: 28% off on average (our mark is 25%), and 7 are too large in size; the changes between them are 79% off (mark 50%), and 37 of 49 go the right way. This missed our marks. The measurements disagree too: monoclinic ZrO2 has 3.45 J/m² by its heat of solution (Radha et al., 2009), and 1.93 by that of adsorbing water (Drazin and Castro, 2015). r²SCAN+rVV10's shifts of the outer atoms, against 18 from diffraction on TiO2, Al2O3, MgO and ZnO: 64% off on average (our mark is 40%), and 12 are too large in size; 16 of 18 have the right sign. This missed our marks. A search with twice the effort, from another seed, found a lower form, by over 0.02 J/m², in 0 of 40 bare films that keep their phase. The largest gain was 0.00 J/m², or 0% of their mean surface energy. The records give the forms so found, but a film with no such start may have missed as much."], "members": [{"member": "antipolar orthorhombic (Pbca), (211)", "r²SCAN+rVV10": 1.44, "r²SCAN": 1.214, "PBEsol": 1.132, "LDA": 1.324, "one-shot HSE06": 1.09}, {"member": "cubic (Fm-3m), (111)", "note": "It keeps its phase only while its symmetry is held.", "r²SCAN+rVV10": 1.145, "r²SCAN": 0.931, "PBEsol": 0.87, "LDA": 1.045, "one-shot HSE06": 0.82}, {"member": "cubic P-43m (the rhombohedral R3m phase before any strain), (111)", "note": "It keeps its phase only while its symmetry is held. Its cut leaves two unlike faces.", "r²SCAN+rVV10": 1.255, "r²SCAN": 1.052, "PBEsol": 0.974, "LDA": 1.129, "one-shot HSE06": 0.931}, {"member": "monoclinic (P2₁/c), (-111)", "r²SCAN+rVV10": 1.333, "r²SCAN": 1.124, "PBEsol": 1.034, "LDA": 1.205, "one-shot HSE06": 1.01}, {"member": "monoclinic (P2₁/c), (111)", "r²SCAN+rVV10": 1.503, "r²SCAN": 1.291, "PBEsol": 1.215, "LDA": 1.41, "one-shot HSE06": 1.171}, {"member": "non-polar orthorhombic (Pbcn), (111)", "note": "It has left its phase, as it was cut. ZrO2's free Pbcn crystal isn't quite a minimum in r²SCAN+rVV10. "}, {"member": "polar orthorhombic (Pca2₁), (111)", "note": "Its faces have over 11 μC/cm² of uncancelled charge."}, {"member": "tetragonal (P4₂/nmc), (101)", "r²SCAN+rVV10": 1.318, "r²SCAN": 1.126, "PBEsol": 1.025, "LDA": 1.157, "one-shot HSE06": 1.002}], "agreement": {"margin": 0.02, "all methods": {"on_each_member's_sign": {"agree": 6, "disagree": 0}, "on_each_pair's_order": {"agree": 14, "disagree": 0, "too_close_to_tell": 1}}, "r²SCAN against r²SCAN+rVV10": {"on_each_member's_sign": {"agree": 6, "disagree": 0}, "on_each_pair's_order": {"agree": 14, "disagree": 0, "too_close_to_tell": 1}, "mean_difference": -0.209, "mean_absolute_difference_as_percent_of_the_mean_size": 15.7, "mean_absolute_difference_in_changes_between_members_as_percent_of_their_mean_size": 8.7}, "PBEsol against r²SCAN+rVV10": {"on_each_member's_sign": {"agree": 6, "disagree": 0}, "on_each_pair's_order": {"agree": 14, "disagree": 0, "too_close_to_tell": 1}, "mean_difference": -0.291, "mean_absolute_difference_as_percent_of_the_mean_size": 21.8, "mean_absolute_difference_in_changes_between_members_as_percent_of_their_mean_size": 9.5}, "LDA against r²SCAN+rVV10": {"on_each_member's_sign": {"agree": 6, "disagree": 0}, "on_each_pair's_order": {"agree": 14, "disagree": 0, "too_close_to_tell": 1}, "mean_difference": -0.121, "mean_absolute_difference_as_percent_of_the_mean_size": 9.1, "mean_absolute_difference_in_changes_between_members_as_percent_of_their_mean_size": 18.4}, "one-shot HSE06 against r²SCAN+rVV10": {"on_each_member's_sign": {"agree": 6, "disagree": 0}, "on_each_pair's_order": {"agree": 14, "disagree": 0, "too_close_to_tell": 1}, "mean_difference": -0.328, "mean_absolute_difference_as_percent_of_the_mean_size": 24.6, "mean_absolute_difference_in_changes_between_members_as_percent_of_their_mean_size": 8.4}}}, {"quantity": "the film's energy over the compound's usual crystal, in meV per cation", "methods_and_checks": ["Single points, in VASP unless another code is named, on r²SCAN+rVV10 structures that the learned potential PET-MAD searched, at 0 K with static nuclei. One-shot HSE06 is HSE06's energy and levels on r²SCAN+rVV10's orbitals, without self-consistency. r²SCAN+rVV10's bare surface energies, as means over Wulff shapes, against 17 measured on oxides, nearly all by calorimetry on powders: 28% off on average (our mark is 25%), and 7 are too large in size; the changes between them are 79% off (mark 50%), and 37 of 49 go the right way. This missed our marks. The measurements disagree too: monoclinic ZrO2 has 3.45 J/m² by its heat of solution (Radha et al., 2009), and 1.93 by that of adsorbing water (Drazin and Castro, 2015). r²SCAN+rVV10's shifts of the outer atoms, against 18 from diffraction on TiO2, Al2O3, MgO and ZnO: 64% off on average (our mark is 40%), and 12 are too large in size; 16 of 18 have the right sign. This missed our marks. A search with twice the effort, from another seed, found a lower form, by over 0.02 J/m², in 0 of 40 bare films that keep their phase. The largest gain was 0.00 J/m², or 0% of their mean surface energy. The records give the forms so found, but a film with no such start may have missed as much."], "members": [{"member": "antipolar orthorhombic (Pbca), (211)", "r²SCAN+rVV10": 430.2, "r²SCAN": 384.8, "PBEsol": 362.7, "LDA": 402.8, "one-shot HSE06": 364.2}, {"member": "cubic (Fm-3m), (111)", "note": "It keeps its phase only while its symmetry is held.", "r²SCAN+rVV10": 457.4, "r²SCAN": 427.3, "PBEsol": 386.1, "LDA": 386.3, "one-shot HSE06": 403.1}, {"member": "cubic P-43m (the rhombohedral R3m phase before any strain), (111)", "note": "It keeps its phase only while its symmetry is held. Its cut leaves two unlike faces.", "r²SCAN+rVV10": 441.9, "r²SCAN": 408.6, "PBEsol": 374.4, "LDA": 382.9, "one-shot HSE06": 388.8}, {"member": "monoclinic (P2₁/c), (-111)", "r²SCAN+rVV10": 369.3, "r²SCAN": 311.4, "PBEsol": 286.5, "LDA": 333.7, "one-shot HSE06": 279.7}, {"member": "monoclinic (P2₁/c), (111)", "r²SCAN+rVV10": 463.6, "r²SCAN": 398.3, "PBEsol": 374.6, "LDA": 434.7, "one-shot HSE06": 361.1}, {"member": "non-polar orthorhombic (Pbcn), (111)", "note": "It has left its phase, as it was cut. ZrO2's free Pbcn crystal isn't quite a minimum in r²SCAN+rVV10. ", "r²SCAN+rVV10": 392.1, "r²SCAN": 344.6, "PBEsol": 312.7, "LDA": 354.0, "one-shot HSE06": 316.5}, {"member": "polar orthorhombic (Pca2₁), (111)", "note": "Its faces have over 11 μC/cm² of uncancelled charge.", "r²SCAN+rVV10": 479.6, "r²SCAN": 429.6, "PBEsol": 408.8, "LDA": 454.7, "one-shot HSE06": 405.6}, {"member": "tetragonal (P4₂/nmc), (101)", "r²SCAN+rVV10": 434.9, "r²SCAN": 399.4, "PBEsol": 369.7, "LDA": 383.2, "one-shot HSE06": 380.9}], "agreement": {"margin": 3.0, "all methods": {"on_each_member's_sign": {"agree": 8, "disagree": 0}, "on_each_pair's_order": {"agree": 19, "disagree": 7, "too_close_to_tell": 2}}, "r²SCAN against r²SCAN+rVV10": {"on_each_member's_sign": {"agree": 8, "disagree": 0}, "on_each_pair's_order": {"agree": 24, "disagree": 2, "too_close_to_tell": 2}, "mean_difference": -45.6, "mean_absolute_difference_as_percent_of_the_mean_size": 10.5, "mean_absolute_difference_in_changes_between_members_as_percent_of_their_mean_size": 34.1}, "PBEsol against r²SCAN+rVV10": {"on_each_member's_sign": {"agree": 8, "disagree": 0}, "on_each_pair's_order": {"agree": 26, "disagree": 1, "too_close_to_tell": 1}, "mean_difference": -74.2, "mean_absolute_difference_as_percent_of_the_mean_size": 17.1, "mean_absolute_difference_in_changes_between_members_as_percent_of_their_mean_size": 22.9}, "LDA against r²SCAN+rVV10": {"on_each_member's_sign": {"agree": 8, "disagree": 0}, "on_each_pair's_order": {"agree": 24, "disagree": 3, "too_close_to_tell": 1}, "mean_difference": -42.1, "mean_absolute_difference_as_percent_of_the_mean_size": 9.7, "mean_absolute_difference_in_changes_between_members_as_percent_of_their_mean_size": 45.3}, "one-shot HSE06 against r²SCAN+rVV10": {"on_each_member's_sign": {"agree": 8, "disagree": 0}, "on_each_pair's_order": {"agree": 23, "disagree": 4, "too_close_to_tell": 1}, "mean_difference": -71.1, "mean_absolute_difference_as_percent_of_the_mean_size": 16.4, "mean_absolute_difference_in_changes_between_members_as_percent_of_their_mean_size": 48.9}}}, {"quantity": "the film's gap, in eV", "methods_and_checks": ["Single points, in VASP unless another code is named, on r²SCAN+rVV10 structures that the learned potential PET-MAD searched, at 0 K with static nuclei. One-shot HSE06 is HSE06's energy and levels on r²SCAN+rVV10's orbitals, without self-consistency. The crystals' ionisation energies in HSE06, one-shot or self-consistent, against 9 from photoemission on oxides and GaN: 7% off on average (our mark is 10%), and 3 are too large in size; the changes between them are 71% off (mark 50%), and 24 of 27 go the right way. This missed our marks. A search with twice the effort, from another seed, found a lower form, by over 0.02 J/m², in 0 of 40 bare films that keep their phase. The largest gain was 0.00 J/m², or 0% of their mean surface energy. The records give the forms so found, but a film with no such start may have missed as much. One-shot gaps are wider than self-consistent ones by 10% in TiO2, 32% in CeO2, and within 5% of them in our other compounds that had both."], "members": [{"member": "antipolar orthorhombic (Pbca), (211)", "r²SCAN+rVV10": 4.02, "one-shot HSE06": 5.21}, {"member": "cubic (Fm-3m), (111)", "note": "It keeps its phase only while its symmetry is held.", "r²SCAN+rVV10": 4.12, "one-shot HSE06": 5.32}, {"member": "cubic P-43m (the rhombohedral R3m phase before any strain), (111)", "note": "It keeps its phase only while its symmetry is held. Its cut leaves two unlike faces.", "r²SCAN+rVV10": 4.28, "one-shot HSE06": 5.53}, {"member": "monoclinic (P2₁/c), (-111)", "r²SCAN+rVV10": 3.9, "one-shot HSE06": 5.08}, {"member": "monoclinic (P2₁/c), (111)", "r²SCAN+rVV10": 4.28, "one-shot HSE06": 5.5}, {"member": "non-polar orthorhombic (Pbcn), (111)", "note": "It has left its phase, as it was cut. ZrO2's free Pbcn crystal isn't quite a minimum in r²SCAN+rVV10. ", "r²SCAN+rVV10": 4.45, "one-shot HSE06": 5.68}, {"member": "polar orthorhombic (Pca2₁), (111)", "note": "Its faces have over 11 μC/cm² of uncancelled charge.", "r²SCAN+rVV10": 2.87, "one-shot HSE06": 4.07}, {"member": "tetragonal (P4₂/nmc), (101)", "r²SCAN+rVV10": 4.33, "one-shot HSE06": 5.55}], "agreement": {"margin": 0.05, "one-shot HSE06 against r²SCAN+rVV10": {"on_each_member's_sign": {"agree": 8, "disagree": 0}, "on_each_pair's_order": {"agree": 25, "disagree": 0, "too_close_to_tell": 3}, "mean_difference": 1.21, "mean_absolute_difference_as_percent_of_the_mean_size": 30.0, "mean_absolute_difference_in_changes_between_members_as_percent_of_their_mean_size": 5.4}}}, {"quantity": "the crystal's ionisation energy through the film's faces, as their mean, in eV", "methods_and_checks": ["Single points, in VASP unless another code is named, on r²SCAN+rVV10 structures that the learned potential PET-MAD searched, at 0 K with static nuclei. One-shot HSE06 is HSE06's energy and levels on r²SCAN+rVV10's orbitals, without self-consistency. The crystals' ionisation energies in HSE06, one-shot or self-consistent, against 9 from photoemission on oxides and GaN: 7% off on average (our mark is 10%), and 3 are too large in size; the changes between them are 71% off (mark 50%), and 24 of 27 go the right way. This missed our marks. A search with twice the effort, from another seed, found a lower form, by over 0.02 J/m², in 0 of 40 bare films that keep their phase. The largest gain was 0.00 J/m², or 0% of their mean surface energy. The records give the forms so found, but a film with no such start may have missed as much. One-shot gaps are wider than self-consistent ones by 10% in TiO2, 32% in CeO2, and within 5% of them in our other compounds that had both."], "members": [{"member": "antipolar orthorhombic (Pbca), (211)", "r²SCAN+rVV10": 7.43, "one-shot HSE06": 8.18}, {"member": "cubic (Fm-3m), (111)", "note": "It keeps its phase only while its symmetry is held.", "r²SCAN+rVV10": 7.25, "one-shot HSE06": 7.95}, {"member": "cubic P-43m (the rhombohedral R3m phase before any strain), (111)", "note": "It keeps its phase only while its symmetry is held. Its cut leaves two unlike faces.", "r²SCAN+rVV10": 7.71, "one-shot HSE06": 8.44}, {"member": "monoclinic (P2₁/c), (-111)", "r²SCAN+rVV10": 7.16, "one-shot HSE06": 7.89}, {"member": "monoclinic (P2₁/c), (111)", "r²SCAN+rVV10": 7.19, "one-shot HSE06": 7.92}, {"member": "non-polar orthorhombic (Pbcn), (111)", "note": "It has left its phase, as it was cut. ZrO2's free Pbcn crystal isn't quite a minimum in r²SCAN+rVV10. "}, {"member": "polar orthorhombic (Pca2₁), (111)", "note": "Its faces have over 11 μC/cm² of uncancelled charge."}, {"member": "tetragonal (P4₂/nmc), (101)", "r²SCAN+rVV10": 7.73, "one-shot HSE06": 8.44}], "agreement": {"margin": 0.05, "one-shot HSE06 against r²SCAN+rVV10": {"on_each_member's_sign": {"agree": 6, "disagree": 0}, "on_each_pair's_order": {"agree": 12, "disagree": 0, "too_close_to_tell": 3}, "mean_difference": 0.725, "mean_absolute_difference_as_percent_of_the_mean_size": 9.8, "mean_absolute_difference_in_changes_between_members_as_percent_of_their_mean_size": 6.8}}}, {"quantity": "the mean strain of the free lattice, in per cent", "methods_and_checks": ["Single points, in VASP unless another code is named, on r²SCAN+rVV10 structures that the learned potential PET-MAD searched, at 0 K with static nuclei. One-shot HSE06 is HSE06's energy and levels on r²SCAN+rVV10's orbitals, without self-consistency. It hasn't been checked against measurements. A search with twice the effort, from another seed, found a lower form, by over 0.02 J/m², in 0 of 40 bare films that keep their phase. The largest gain was 0.00 J/m², or 0% of their mean surface energy. The records give the forms so found, but a film with no such start may have missed as much."], "members": [{"member": "antipolar orthorhombic (Pbca), (211)", "r²SCAN+rVV10": -1.24}, {"member": "cubic (Fm-3m), (111)", "note": "It keeps its phase only while its symmetry is held.", "r²SCAN+rVV10": -2.25}, {"member": "cubic P-43m (the rhombohedral R3m phase before any strain), (111)", "note": "It keeps its phase only while its symmetry is held. Its cut leaves two unlike faces.", "r²SCAN+rVV10": -2.59}, {"member": "monoclinic (P2₁/c), (-111)", "r²SCAN+rVV10": -0.89}, {"member": "monoclinic (P2₁/c), (111)", "r²SCAN+rVV10": -1.11}, {"member": "non-polar orthorhombic (Pbcn), (111)", "note": "It has left its phase, as it was cut. ZrO2's free Pbcn crystal isn't quite a minimum in r²SCAN+rVV10. ", "r²SCAN+rVV10": -9.7}, {"member": "polar orthorhombic (Pca2₁), (111)", "note": "Its faces have over 11 μC/cm² of uncancelled charge.", "r²SCAN+rVV10": -1.12}, {"member": "tetragonal (P4₂/nmc), (101)", "r²SCAN+rVV10": -2.89}]}]}